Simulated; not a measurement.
{"formula": "KFeH4P4O14", "space_group": "P-1", "property": "orbital make-up of the electronic states", "method": {"name": "r²SCAN+U+rVV10 (U = 2.5 eV on Fe), with Löwdin's projections of the states", "program": "our DFT code", "known_error": "In our tests on eleven compounds of Cr to Ni, VASP's U, which acts on other orbitals than our DFT code's, gave the d states 1 to 9 points more of the valence edge, in one made the lowest empty state another band's, and moved the d states' centre up by up to 0.4 eV and the anion's p down by up to 0.6 in the five where those were compared, while another choice of orbitals often changes a share by 10 to 60% of itself."}, "notes": ["Our DFT code projects the states on free atoms' orbitals, made orthogonal by Löwdin's method, and our own script averages over energy, so counts and shares are approximate.", "A shell's centre is the mean energy of the middle 80% of its filled states, over all its element's atoms, and its marks are the means around their 10% and 90% points. Its count includes its share of the bonds, so a formally empty shell has one too.", "What a shell has below the lowest energy that is counted, as in the 2s bands of N, O and F, is left out, so its count can be short.", "Energies are from the valence-band top, and states are counted down to −12 eV, or −17 for K 3p. A shell may have gaps between its marks, so its centre is a mean and needn't be a level. Weight in a distant band can pull a mark far out, and the centre too.", "The U lowers the filled states of the shell that it acts on and raises the empty ones, so these figures depend on its size.", "The shares of the highest filled and the lowest empty state are means over any states that are degenerate with them. Those within 0.3 eV can differ, since a flatter band nearby can outweigh that state.", "The rest of the states lies in shells that aren't named, such as most elements' outer s, or in no orbital, as between the atoms. Most metals' empty p shells aren't projected on, so their neighbours' counts and shares take in part of that weight.", "The remaining notes are on the crystal's structure and ground state.", "In our tests on oxides, the gap in r²SCAN with a U missed measured ones by 0.5 eV on average, and was about as often too wide as too narrow.", "r²SCAN+U+rVV10 can choose the wrong magnetic order, or give one to a crystal that really has none."], "structure": {"cell": {"a": 4.953, "b": 7.377, "c": 7.704, "alpha": 82.73, "beta": 83.56, "gamma": 75.21}, "sites": [["K", "1a", 0, 0, 0], ["Fe", "1c", 0, 0.5, 0], ["H", "2i", 0.115, 0.7897, 0.4205], ["H", "2i", 0.3096, -0.0082, 0.6147], ["P", "2i", 0.3192, 0.2332, 0.32], ["P", "2i", 0.4184, 0.611, 0.2371], ["O", "2i", 0.1762, 0.2657, 0.1518], ["O", "2i", 0.1711, 0.1566, 0.482], ["O", "2i", 0.2596, 0.6361, 0.0751], ["O", "2i", 0.2716, 0.4096, 0.7992], ["O", "2i", 0.3016, 0.7797, 0.3474], ["O", "2i", 0.3578, 0.433, 0.3613], ["O", "2i", 0.3799, 0.8939, 0.7147]], "relaxed_in": "r²SCAN+U+rVV10 (U = 2.5 eV on Fe)", "starting_structure": "a calculated one from the Open Quantum Materials Database"}, "values": {"filled_shells": {"K 3p": {"electrons_per_atom": 6.0, "centre_eV": -10.58, "lower_mark_eV": -10.6, "upper_mark_eV": -10.4}, "Fe 3d": {"electrons_per_atom": 5.6, "centre_eV": -5.43, "lower_mark_eV": -7.2, "upper_mark_eV": -1.6}, "H 1s": {"electrons_per_atom": 0.4, "centre_eV": -7.57, "lower_mark_eV": -9.5, "upper_mark_eV": -4.1}, "P 3p": {"electrons_per_atom": 1.1, "centre_eV": -5.45, "lower_mark_eV": -8.9, "upper_mark_eV": -2.1}, "O 2p": {"electrons_per_atom": 5.0, "centre_eV": -2.9, "lower_mark_eV": -7.4, "upper_mark_eV": -0.5}}, "shares_within_0.3_eV_of_the_valence_band_top_percent": {"O 2p": 91, "Fe 3d": 6, "P 3p": 1, "the rest": 2}, "shares_within_0.3_eV_of_the_conduction_band_bottom_percent": {"Fe 3d": 91, "O 2p": 7, "P 3p": 1, "the rest": 1}, "shares_of_the_highest_filled_state_percent": {"O 2p": 88, "Fe 3d": 9, "P 3p": 1, "the rest": 3}, "shares_of_the_lowest_empty_state_percent": {"Fe 3d": 92, "O 2p": 6, "P 3p": 1, "the rest": 1}}, "ground_state": {"method": "r²SCAN+U+rVV10", "program": "our DFT code", "energy_above_hull_meV_per_atom": 0, "magnetic_order": "antiferromagnetic"}, "notes_on_the_results": {"notes": ["The highest energy at which K 3p holds most of the states is −10.46 eV, and the next band begins 0.05 eV above that."]}, "run_times": {"this_property": ["Our DFT code, r²SCAN+U+rVV10 single point with density of states (48 atoms, 48 k-points, 384-point k-mesh for the density of states, spin-polarised): 5.5 min on 16 vCPUs (AMD EPYC)."]}}